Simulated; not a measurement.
{"formula": "SrLaPSe", "space_group": "R3m", "property": "effective masses", "method": {"name": "r²SCAN+rVV10 without spin–orbit coupling or phonons, as the bare bands' conductivity masses, averaged over each edge's carriers at 300 K", "program": "The DFT code and BoltzTraP2 26.3.1", "known_error": "In our tests against HSE06 with spin–orbit coupling, r²SCAN's mean masses were 8% off for the electrons of 12 semiconductors and 13% off for the holes of nine, which were mostly too light."}, "notes": ["A carrier's mass is the harmonic mean over directions.", "The distance to the next band is the least at one k-point, among the states within 0.1 eV of the edge.", "Spin–orbit coupling splits a degenerate valence top, and can make the holes' density-of-states mass lighter.", "Coordinates of k are in the reciprocal axes of the conventional cell.", "The remaining notes are on the crystal's structure and ground state.", "The gap in r²SCAN+rVV10 is typically 20 to 30% too narrow, by our tests."], "values": {"electron_mass_mₑ": 0.4, "electron_masses_by_direction_mₑ": {"in the ab plane": 0.41, "along c": 0.38}, "electron_density_of_states_mass_mₑ": 1.0, "effective_density_of_conduction_states_at_300_K_per_cm3": 2.7e+19, "conduction_bottom_at": "zone-boundary point k = (0, 0.5, 1)", "distance_to_the_next_conduction_band_eV": 1.85, "hole_mass_mₑ": 0.99, "hole_masses_by_direction_mₑ": {"in the ab plane": 1.0, "along c": 0.98}, "hole_density_of_states_mass_mₑ": 1.5, "effective_density_of_valence_states_at_300_K_per_cm3": 4.6e+19, "valence_top_at": "Γ", "distance_to_the_next_valence_band_eV": 0.0}, "structure": {"cell": {"a": 4.346, "c": 21.43}, "sites": [["Sr", "3a", 0, 0, 0], ["La", "3a", 0, 0, 0.4901], ["P", "3a", 0, 0, 0.7523], ["Se", "3a", 0, 0, 0.2444]], "relaxed_in": "r²SCAN+rVV10", "starting_structure": "a calculated one from the Alexandria database"}, "ground_state": {"method": "r²SCAN+rVV10", "program": "dft", "energy_above_hull_meV_per_atom": 65, "magnetic_order": "none"}, "notes_on_the_results": {"notes": ["Two bands meet at the valence top, to within 5 meV."]}, "run_times": {"this_property": ["r²SCAN+rVV10 single point with band energies, 6 runs (4 atoms, 108 k-points): from 7 s (bands at 58 k-points) to 15 s (bands at 320 k-points) on 4 vCPUs (AMD EPYC), summing to 67 s.", "BoltzTraP2, band interpolation and Boltzmann transport (4 atoms, 4 bands, 685 irreducible k-points): 33 s on 4 vCPUs (AMD EPYC).", "Together these used 6.7 vCPU-minutes."]}}